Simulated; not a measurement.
{"formula": "C2H10As2N2O4", "space_group": "C2/c", "property": "point defect", "of": {"defect": "F on O's site", "site": ["O", "8f", 0.1612, 0.4979, 0.5163]}, "method": {"name": "HSE06 supercell at one k-point, with the atoms held where r²SCAN+rVV10 left them after a search in PBEsol, and corrected for its size", "program": "VASP 6.6.1, with our DFT code for the band gap and the permittivities, and pydefect 0.10.1 for the correction"}, "notes": ["Charges from +1 to −1 were calculated, in a supercell of 120 atoms whose images lie 11.3 Å apart. There, at one mean-value k-point, away from Γ, VASP relaxed 13 defect structures with PBEsol, and then, with r²SCAN+rVV10, the best at each charge that the defect held. A relaxation stops, often at its first step in the second functional, once it is predicted to gain under 4 meV more in the first or 8 meV in the second, and that gain is counted. One that runs out of steps may have up to 50 meV left. The size correction (after Kumagai and Oba) uses a static permittivity of 4.5 to 7.3 by axis. Of two sites it is on the one that is lowest at a charge of +1, by 0.39 eV in PBEsol. Its other charges were started only there, and on another site its levels may differ.", "Only the nearest neighbours are listed, so longer bonds may be left out.", "The remaining notes are on the crystal's structure and ground state.", "The gap in r²SCAN+rVV10 is typically 20 to 30% too narrow, by our tests."], "caution": "Some of these results are doubtful; see the notes after them.", "structure": {"cell": {"a": 17.807, "b": 4.656, "c": 12.819, "beta": 133.5}, "sites": [["C", "8f", 0.0412, 0.0017, 0.2473], ["H", "8f", 0.034, 0.1871, 0.6904], ["H", "8f", 0.0343, 0.193, 0.1918], ["H", "8f", 0.1514, 0.1834, 0.451], ["H", "8f", 0.1517, 0.1881, 0.9489], ["H", "8f", 0.2048, 0.0024, 0.401], ["As", "8f", 0.1661, 0.4746, 0.1547], ["O", "8f", 0.1612, 0.4979, 0.5163], ["O", "8f", 0.2008, 0.0973, 0.1981], ["N", "8f", 0.1438, -0.0003, 0.3956]], "relaxed_in": "r²SCAN+rVV10", "starting_structure": "a measured one from the Crystallography Open Database"}, "values": {"host_band_gap_eV": 4.77, "stable_charges": [1, 0, -1], "transition_levels": [{"charges": "+1/0", "above_valence_band_eV": 2.59, "below_conduction_band_eV": 2.18}, {"charges": "0/-1", "above_valence_band_eV": 3.51, "below_conduction_band_eV": 1.26}]}, "ground_state": {"method": "r²SCAN+rVV10", "program": "our DFT code", "energy_above_hull_meV_per_atom": 93, "magnetic_order": "none"}, "notes_on_the_results": {"notes": ["VASP then ran HSE06 on three of the defect's structures and on the perfect cell, with the atoms held. Those are the states that were stable in r²SCAN or might become so, and the hybrid hasn't tested any other charge. The valence-band top is the perfect cell's highest level, moved by r²SCAN's step from its k-point to the true top, and the gap of 4.8 eV is HSE06's by our DFT code.", "As the Fermi level rises through the gap, the defect's charge goes from +1 to 0, then −1. (+1/0) lies 2.59 eV above the valence-band top and 2.18 eV below the conduction-band bottom. (0/−1) lies 3.51 eV above the valence-band top and 1.26 eV below the conduction-band bottom.", "Counting from the valence-band top, the study from r²SCAN+rVV10's energies, in the same gap, has (+1/0) at 2.39 eV; (0/−1) at 3.40 eV.", "At a charge of +1, it has 1 As at 1.84 Å and 2 H at 1.86 to 1.92 Å, where O had 3 H at 1.64 to 1.83 Å and 1 As at 1.72 Å (of which 1 H is now 2.45 Å away), and lies 0.5 Å off the site. At a charge of 0, with one unpaired electron and 75% of the atoms' spin on one As, it has 3 H at 1.50 to 1.85 Å, where O had 3 H at 1.64 to 1.83 Å and 1 As at 1.72 Å (of which 1 As is now 2.70 Å away), and lies 0.5 Å off the site. At a charge of −1, it has 2 H at 1.44 Å, where O had 3 H at 1.64 to 1.83 Å and 1 As at 1.72 Å (of which 1 H is now 2.14 Å away and 1 As is now 3.39 Å away), and lies 1.2 Å off the site, and one O atom has moved 0.7 Å towards the defect's site.", "At a charge of −1, HSE06 leaves a force of 0.7 eV/Å, net of any in the perfect cell, on an atom, so that state might gain up to some tenths of an eV by relaxing.", "HSE06 often makes so wide a gap too narrow, by a few tenths of an eV or, in the widest, by over 2 eV, so levels may lie further from one edge or both than is given, and one just inside the true gap may be missed."], "on_the_method": {"known_error": "Twenty donors' levels were 0.13 eV from measured ones on average, but the eight deeper than 0.1 eV were 0.3 off and the worst 1.2."}}, "run_times": {"this_property": ["Our DFT code, r²SCAN single point (40 atoms, 24 k-points): 20 s on 4 vCPUs (AMD EPYC).", "Our DFT code, r²SCAN single point (40 atoms, 120 k-points): 12 s on 16 vCPUs (AMD EPYC).", "Our DFT code, r²SCAN single point with band energies, 3 runs (40 atoms, 24 k-points): from 8 s (bands at 22 k-points) to 10 s (bands at 64 k-points) on 16 vCPUs (AMD EPYC), summing to 27 s.", "Our DFT code, HSE06 single point with band energies (40 atoms, 24 k-points, bands at 3 k-points): 2.0 min on 16 vCPUs (AMD EPYC).", "Our DFT code, r²SCAN single point with band energies (40 atoms, 60 k-points, bands at 4 k-points): 7 s on 16 vCPUs (AMD EPYC).", "Our DFT code, r²SCAN DFPT Γ-point phonons, permittivity and Born charges with their ground state (40 atoms, 24 k-points, further k-points of its own for the field's response): 40 s on 16 vCPUs (AMD EPYC).", "pydefect, finite-size charge corrections, 15 runs: 2 to 3 s each on 4 vCPUs, summing to 33 s.", "Its runs, timed or not, include those on the perfect crystal, and the semilocal search for the defect's structures."]}}